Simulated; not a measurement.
{"material": "amorphous SiO₂/largely crystalline HfO₂ with an oxide layer of 50% Cs and 50% Nb", "family": "dipole layers between amorphous silica and largely crystalline hafnia", "design": {"dopant": "Cs", "codopant": "Nb", "share": 50}, "added_cations_1e14_per_cm2": {"Cs": 3.63, "Nb": 3.63}, "method": "Learned potentials made this structure. NEP89 quenched the two films, and PET-MAD relaxed them, and then, with every mass set to 25 u, melted the middle of the stack at 5000 K, held it at 3200 K for 4.5 ps, cooled it to 1400 K in 9 ps and then to 100 K, and relaxed it. r²SCAN at 500 eV (PAW, Γ point, dipole correction) then relaxed it for up to 12 steps, towards 0.12 eV/Å. Atoms tagged 0 stayed where the potentials put them, and those tagged 2 moved as one body. The undoped stacks' and crystalline oxides' values were calculated beforehand in the DFT code, with the same PAW files. A threshold shift is the vacuum step of a blank, which is the same stack with a layer of HfO₂, less this stack's.", "check_against_measurements": "This method missed its check: for six elements, differences between mean shifts were 0.32 V off, where 0.25 was allowed and predicting no change gives 0.44. That supports a large change's direction, and not its size. The other quantities are unchecked. No measured shift was compared for Cs. No measured shift was compared for Nb.", "limits": "There is no silicon channel, gate metal or fixed charge, and the layer was put at the interface by hand. The potentials have no explicit long-range electrostatics. PET-MAD's energies favour large dipoles more than r²SCAN's do, so it probably exaggerates differences between layers. The slab's free faces can set its gap. The melt's height is fixed by an assumed volume for each oxide, which the added thickness mostly repeats.", "note": "This is one small glass. Its step scatters from glass to glass by 0.6 to 1.2 V, depending on the layer, so only the mean of many is a prediction. A state's shares are as the DFT code divides it among the atoms, and another division would give other shares.", "zero_of_the_shifts": "The blank only adds HfO₂ to HfO₂, which should shift nothing, yet its vacuum step lies 0.26 ± 0.05 V from that of the stack with no layer, for an unknown cause. So the zero of these shifts is unsure by about that much, and those from the blank were mostly more negative than the measured ones.", "threshold_shift_of_all_cells_V": {"mean": -1.12, "standard_error": 0.103, "cells": 126, "mean_from_the_stack_with_no_layer": -0.86}, "r2SCAN": {"vacuum_step_hafnia_less_silica_eV": -1.11, "slab_gap_eV": 3.798, "highest_filled_state_shares": {"O": 0.95, "Si": 0.0, "Hf": 0.04, "Nb": 0.0, "Cs": 0.0}, "lowest_empty_state_shares": {"O": 0.33, "Si": 0.01, "Hf": 0.03, "Nb": 0.63, "Cs": 0.0}, "threshold_shift_V": -0.731, "largest_force_left_eV_per_angstrom": 0.07, "dopants": {"Cs": {"effective_coordination_number": 5.81, "oxygen_bond_angstrom": 3.117, "share_of_its_oxygens_on_Si": 0.36, "share_of_its_oxygens_on_Hf": 0.44}, "Nb": {"effective_coordination_number": 4.06, "oxygen_bond_angstrom": 1.879, "share_of_its_oxygens_on_Si": 0.18, "share_of_its_oxygens_on_Hf": 0.53}}, "Si_O_Si_bridges": 47, "oxygens_on_one_Si": 3, "O_O_bonds": 0}, "structure_from_the_learned_potentials": {"cell_angstrom": [10.5, 10.5, 30.0], "elements": "O Si O Si O O Si Si O Si O Si O O O O Si O O O O Si Si O O O Si O O O O O Si O O O O Si O O O O Si O O Si Si Si O O O Si O O Si O O O O O O Si Si O O O O O Si Si Si Si O Hf O O Hf O O O Hf Hf O O O Hf O Hf O Hf O O Hf O O O O Hf O O O O O Hf Hf O O Hf Hf O O Hf Hf O Hf O O Hf O O O O O O O O Hf O Hf O Hf O O O O O O Hf O O O Hf Hf Hf O O Nb Nb Nb O O O O Cs O O O Cs Cs Nb O Cs O O", "tags": "00111000011111000101011110011001010101110110101111110011011000000000001111222222211212111121222212111111212122222222212111122221112212121111211111111111111111111111", "positions_angstrom": [[10.264, 2.8, 5.297], [2.263, 7.018, 6.842], [5.194, 4.534, 11.903], [9.938, 0.197, 12.156], [3.425, 6.733, 10.951], [3.798, 2.827, 8.086], [10.419, 5.594, 7.337], [8.931, 3.667, 5.806], [3.517, 6.931, 5.838], [6.221, 4.385, 10.62], [4.207, 0.913, 9.867], [4.23, 2.496, 9.584], [7.66, 4.198, 11.229], [6.31, 10.133, 10.754], [2.628, 7.058, 8.422], [5.298, 7.05, 7.662], [6.586, 6.3, 8.254], [9.176, 10.226, 15.19], [7.691, 7.498, 8.32], [8.96, 6.394, 10.435], [1.378, 5.684, 6.658], [0.439, 8.009, 13.499], [7.066, 0.369, 11.985], [9.2, 2.573, 9.852], [0.401, 8.01, 15.087], [4.754, 1.205, 6.145], [3.985, 2.627, 6.482], [0.263, 0.276, 10.745], [0.295, 9.542, 12.952], [5.816, 10.239, 8.116], [1.142, 0.468, 5.927], [1.721, 8.584, 10.366], [9.658, 3.0, 8.367], [7.419, 1.903, 11.713], [2.437, 2.69, 5.934], [2.758, 4.902, 12.742], [10.167, 6.987, 8.114], [9.944, 5.801, 11.587], [5.71, 3.123, 9.749], [8.436, 10.042, 12.194], [7.506, 3.908, 5.02], [4.299, 8.8, 9.722], [5.179, 10.137, 9.621], [3.308, 9.922, 7.237], [9.784, 4.245, 12.041], [5.055, 7.336, 6.075], [0.541, 9.535, 9.784], [9.066, 7.429, 9.192], [6.208, 5.735, 9.722], [9.775, 1.806, 12.438], [9.572, 8.842, 9.73], [2.265, 6.261, 11.966], [1.452, 8.335, 6.333], [1.031, 9.946, 8.334], [3.037, 7.815, 9.794], [3.275, 3.19, 10.71], [5.306, 8.948, 5.851], [0.977, 5.911, 11.067], [6.045, 0.335, 13.296], [5.923, 6.235, 5.21], [10.247, 4.506, 8.519], [1.723, 9.815, 6.912], [6.281, 4.722, 5.781], [6.855, 5.044, 7.27], [4.933, 3.802, 5.853], [8.547, 2.899, 7.189], [9.44, 5.187, 6.116], [0.447, 2.175, 7.782], [0.943, 2.064, 6.212], [4.836, 10.209, 6.81], [3.769, 3.791, 12.131], [8.784, 2.916, 11.437], [9.761, 7.566, 18.881], [0.598, 9.171, 19.421], [0.671, 6.399, 24.917], [0.666, 8.84, 24.979], [9.42, 2.452, 24.556], [2.417, 6.448, 22.958], [4.166, 6.397, 24.915], [2.418, 1.2, 22.974], [2.417, 7.694, 24.547], [4.214, 4.059, 19.552], [2.466, 5.32, 19.36], [9.417, 9.173, 23.165], [5.886, 0.112, 19.31], [5.92, 2.452, 24.556], [4.133, 0.06, 21.317], [5.956, 1.465, 20.854], [9.369, 10.354, 19.528], [2.441, 6.704, 20.843], [5.914, 6.452, 22.958], [5.851, 5.322, 19.372], [0.67, 5.035, 23.44], [2.418, 3.918, 23.159], [7.669, 8.84, 24.98], [0.668, 3.597, 24.975], [7.58, 0.056, 21.291], [9.418, 7.696, 24.549], [0.347, 4.898, 17.483], [2.486, 8.242, 19.275], [5.774, 8.093, 19.231], [5.988, 2.82, 19.285], [7.7, 2.569, 21.133], [9.448, 6.733, 20.917], [4.168, 10.287, 23.456], [4.155, 2.602, 21.0], [9.421, 6.448, 22.962], [0.67, 4.016, 19.637], [7.669, 10.288, 23.459], [5.92, 3.923, 23.161], [7.669, 1.155, 24.933], [2.418, 2.45, 24.557], [0.668, 10.287, 23.457], [9.422, 3.918, 23.157], [7.671, 5.034, 23.438], [0.671, 1.153, 24.933], [4.166, 8.839, 24.977], [9.413, 1.419, 20.824], [4.169, 1.153, 24.932], [9.39, 5.231, 19.62], [4.163, 5.33, 21.301], [7.582, 5.321, 21.323], [0.686, 2.562, 21.118], [5.919, 9.177, 23.169], [7.672, 3.597, 24.971], [5.919, 1.204, 22.974], [5.917, 7.695, 24.547], [7.927, 4.707, 17.647], [7.501, 9.35, 19.417], [0.906, 0.008, 21.065], [4.168, 5.034, 23.44], [2.417, 9.173, 23.166], [0.728, 5.284, 21.296], [9.419, 1.199, 22.976], [0.639, 7.829, 21.037], [7.666, 6.4, 24.911], [3.01, 0.396, 18.935], [2.43, 1.444, 20.825], [7.75, 7.825, 20.794], [4.159, 7.848, 21.171], [4.167, 3.596, 24.973], [7.592, 4.034, 19.672], [4.215, 9.296, 19.725], [5.894, 6.7, 20.826], [0.514, 9.534, 17.44], [1.906, 7.362, 13.095], [5.128, 1.676, 14.33], [9.582, 8.976, 16.343], [3.155, 1.81, 17.462], [9.424, 2.791, 19.284], [9.86, 6.888, 12.854], [6.283, 2.903, 14.716], [2.281, 2.759, 19.2], [0.621, 3.421, 14.51], [1.67, 1.892, 16.583], [3.969, 3.495, 17.524], [8.024, 9.263, 17.502], [8.011, 1.751, 16.825], [7.004, 6.115, 14.043], [9.326, 5.913, 17.662], [3.839, 2.596, 13.238], [2.766, 6.574, 16.524], [8.878, 7.008, 16.221], [4.37, 1.103, 15.968]]}, "structure_after_r2SCAN": {"cell_angstrom": [10.5, 10.5, 30.0], "elements": "O Si O Si O O Si Si O Si O Si O O O O Si O O O O Si Si O O O Si O O O O O Si O O O O Si O O O O Si O O Si Si Si O O O Si O O Si O O O O O O Si Si O O O O O Si Si Si Si O Hf O O Hf O O O Hf Hf O O O Hf O Hf O Hf O O Hf O O O O Hf O O O O O Hf Hf O O Hf Hf O O Hf Hf O Hf O O Hf O O O O O O O O Hf O Hf O Hf O O O O O O Hf O O O Hf Hf Hf O O Nb Nb Nb O O O O Cs O O O Cs Cs Nb O Cs O O", "tags": "00111000011111000101011110011001010101110110101111110011011000000000001111222222211212111121222212111111212122222222212111122221112212121111211111111111111111111111", "positions_angstrom": [[10.264, 2.8, 5.297], [2.263, 7.018, 6.842], [5.232, 4.534, 11.907], [9.966, 0.206, 12.145], [3.444, 6.73, 10.92], [3.798, 2.827, 8.086], [10.419, 5.594, 7.337], [8.931, 3.667, 5.806], [3.517, 6.931, 5.838], [6.246, 4.392, 10.618], [4.235, 0.935, 9.883], [4.247, 2.516, 9.585], [7.686, 4.194, 11.213], [6.347, 10.128, 10.73], [2.628, 7.058, 8.422], [5.298, 7.05, 7.662], [6.586, 6.3, 8.254], [9.352, 10.287, 15.247], [7.691, 7.498, 8.32], [8.996, 6.395, 10.431], [1.378, 5.684, 6.658], [0.491, 8.018, 13.47], [7.092, 0.371, 11.963], [9.22, 2.564, 9.85], [0.482, 8.022, 15.056], [4.754, 1.205, 6.145], [3.985, 2.627, 6.482], [0.288, 0.287, 10.737], [0.328, 9.548, 12.931], [5.816, 10.239, 8.116], [1.142, 0.468, 5.927], [1.715, 8.575, 10.363], [9.658, 3.0, 8.367], [7.444, 1.908, 11.709], [2.437, 2.69, 5.934], [2.801, 4.922, 12.745], [10.167, 6.987, 8.114], [9.979, 5.802, 11.582], [5.729, 3.138, 9.738], [8.466, 10.054, 12.188], [7.506, 3.908, 5.02], [4.29, 8.824, 9.723], [5.19, 10.149, 9.623], [3.308, 9.922, 7.237], [9.794, 4.254, 12.055], [5.055, 7.336, 6.075], [0.542, 9.536, 9.782], [9.069, 7.435, 9.191], [6.223, 5.744, 9.725], [9.797, 1.814, 12.431], [9.57, 8.852, 9.726], [2.298, 6.26, 11.947], [1.452, 8.335, 6.333], [1.031, 9.946, 8.334], [3.04, 7.826, 9.785], [3.296, 3.222, 10.71], [5.306, 8.948, 5.851], [1.011, 5.884, 11.06], [6.061, 0.322, 13.261], [5.923, 6.235, 5.21], [10.247, 4.506, 8.519], [1.723, 9.815, 6.912], [6.281, 4.722, 5.781], [6.855, 5.044, 7.27], [4.933, 3.802, 5.853], [8.547, 2.899, 7.189], [9.44, 5.187, 6.116], [0.447, 2.175, 7.782], [0.943, 2.064, 6.212], [4.836, 10.209, 6.81], [3.805, 3.799, 12.138], [8.809, 2.917, 11.432], [9.933, 7.543, 18.903], [0.765, 9.151, 19.439], [0.857, 6.386, 24.922], [0.852, 8.828, 24.983], [9.606, 2.44, 24.56], [2.602, 6.435, 22.963], [4.352, 6.385, 24.92], [2.603, 1.187, 22.979], [2.602, 7.681, 24.552], [4.4, 4.047, 19.556], [2.646, 5.316, 19.361], [9.603, 9.16, 23.17], [6.066, 0.103, 19.316], [6.105, 2.44, 24.561], [4.32, 0.048, 21.327], [6.135, 1.451, 20.865], [9.549, 10.336, 19.542], [2.616, 6.696, 20.85], [6.1, 6.439, 22.962], [6.037, 5.311, 19.374], [0.856, 5.022, 23.445], [2.603, 3.905, 23.164], [7.854, 8.828, 24.985], [0.854, 3.584, 24.979], [7.758, 0.042, 21.295], [9.603, 7.683, 24.553], [0.52, 4.902, 17.483], [2.66, 8.226, 19.301], [5.951, 8.078, 19.25], [6.169, 2.805, 19.305], [7.889, 2.552, 21.136], [9.63, 6.709, 20.928], [4.354, 10.274, 23.461], [4.327, 2.591, 21.002], [9.606, 6.435, 22.966], [0.852, 4.001, 19.631], [7.855, 10.276, 23.463], [6.105, 3.91, 23.166], [7.855, 1.142, 24.938], [2.604, 2.437, 24.561], [0.854, 10.274, 23.462], [9.607, 3.906, 23.162], [7.857, 5.022, 23.442], [0.857, 1.14, 24.938], [4.352, 8.826, 24.981], [9.608, 1.407, 20.828], [4.355, 1.14, 24.936], [9.563, 5.207, 19.625], [4.346, 5.318, 21.298], [7.763, 5.304, 21.326], [0.867, 2.563, 21.121], [6.105, 9.164, 23.174], [7.857, 3.584, 24.976], [6.104, 1.191, 22.979], [6.103, 7.682, 24.552], [8.108, 4.675, 17.645], [7.675, 9.336, 19.447], [1.081, 0.005, 21.079], [4.353, 5.021, 23.444], [2.603, 9.16, 23.17], [0.908, 5.277, 21.29], [9.604, 1.186, 22.98], [0.81, 7.822, 21.055], [7.852, 6.387, 24.916], [3.175, 0.379, 18.947], [2.611, 1.432, 20.831], [7.932, 7.805, 20.807], [4.341, 7.837, 21.185], [4.353, 3.583, 24.977], [7.78, 4.012, 19.684], [4.391, 9.278, 19.745], [6.074, 6.682, 20.834], [0.697, 9.48, 17.45], [1.958, 7.388, 13.051], [5.187, 1.666, 14.308], [9.728, 8.995, 16.363], [3.322, 1.799, 17.473], [9.612, 2.76, 19.278], [9.914, 6.893, 12.843], [6.378, 2.875, 14.662], [2.46, 2.746, 19.207], [0.642, 3.375, 14.551], [1.844, 1.914, 16.593], [4.155, 3.473, 17.527], [8.179, 9.257, 17.523], [7.954, 1.702, 16.881], [7.198, 5.772, 14.195], [9.49, 5.902, 17.677], [3.881, 2.607, 13.247], [2.812, 6.712, 16.574], [9.033, 6.998, 16.256], [4.514, 1.079, 15.964]]}, "run_times": ["melt and quench of 2 cells with the learned potential PET-MAD, 64 runs (164 atoms): 2,175 to 7,073 s each on 4 vCPUs (AMD EPYC, Intel Xeon).", "r²SCAN relaxation, 127 runs (164 atoms): 113 to 1,420 s each on 16 vCPUs (AMD EPYC, Intel Xeon).", "HSE06 single point, 4 runs (164 atoms): 481 to 994 s each on 16 vCPUs (AMD EPYC, Intel Xeon)."]}